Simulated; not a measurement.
{"title": "Selective deposition: a molecule's loss from a full layer of BuNH₂ [butylamine] on bare Mo(110), by H₂ [hydrogen]", "notation": "A star marks what is bound to the surface. Where an atom or a bond is called the face's, it may be the layer's.", "scope": "Only a few sorts of loss were searched, and “the by-product” is whatever leaves the layer. The co-reactant has to react within the layer. Any that splits elsewhere on the metal and diffuses in is left out. No other isomer of what leaves was searched.", "series": [{"series": "Selective deposition: a molecule's loss from a layer of BuNH₂ [butylamine] on each surface, by H₂ [hydrogen]", "what_changes": "the surface"}, {"series": "Selective deposition: a molecule's loss from a layer of each inhibitor on bare Mo(110), by H₂ [hydrogen]", "what_changes": "the inhibitor"}, {"series": "Selective deposition: a molecule's loss from a layer of BuNH₂ [butylamine] on bare Mo(110), by each co-reactant", "what_changes": "the co-reactant"}], "method": {"slab": "The slab was cut from the bulk crystal, with 4 atomic layers. The lowest 2 are held at the bulk's places. Its pattern was then repeated in a wider cell. It carries a layer of C₄H₁₀N from BuNH₂, held by N–Mo bonds (BuNH₂ → C₄H₁₀N* + ½ H₂), with 9 in the cell, or 5.9 per nm². Learned potentials proposed that packing, and it's full by our own criterion. For each sort of loss up to three molecules were tried, from the half that the potential finds better held (or the nearest pairs, for a disulfide), and the easiest is given. A weaker one may go sooner, and the last ones later. For this record DFT relaxed all but the 44 held atoms of the slab's 223 (Mo₈₈C₃₆H₉₀N₉), in a periodic cell of 12.96 by 13.34 Å at 117° (1.54 nm²) that is 30 Å high.", "dft": "Plane-wave PAW DFT, with a cutoff of 510 eV (around which the plane waves fade out), a 2×2 mesh of k-points shifted from Γ by 0.5 and 0.5 of a step, Gaussian smearing of 0.2 eV and a dipole correction. Each gas is one molecule in a box, at the same cutoff. Structures were converged on r²SCAN+rVV10's own forces, to 0.03 eV/Å unless a doubt says otherwise, by our optimiser, in which a learned potential only chooses the next point. Each energy is then a single point with a search for lower electronic states, magnetic ones included. The values in optB88-vdW, rev-vdW-DF2 and RPBE are such single points on r²SCAN+rVV10's structures, and not those methods' own minima or saddles. RPBE has no dispersion term, so can put a state that dispersion binds, as it does a large adsorbed molecule, far too high.", "search_for_poses": "The bound state is the lowest unreacted one that the searches for reactions met, so only places near the reacting sites were tried.", "search_for_reactions": "The sorts of reaction were chosen by rule, from the molecule's groups and the face's sites. Each was searched with the potential PET-MAD (PET-MAD-S 1.6, learned from r²SCAN without spin), with D3(BJ) added, from many docked starts at a few sites of each kind, by climbing from half-made bonds and by driving them. DFT followed the likeliest paths of the likeliest sorts, going by their tops and by how firmly their products are held. A product is its own path's, and a lower one may lie at another site. A saddle has a negative curvature in DFT, and was followed down on both sides. No barrier was searched for between the gas, the bound state and a path's own start. A lower path, or another reaction altogether, may exist.", "warnings": "The optimiser's points go through the program's interface for dynamics, which can warn of a trajectory's energy whenever the search jumps to an unrelated structure. A real change of electronic state at a given structure shows against its single point, and is then listed as a doubt.", "states": "All of these are r²SCAN+rVV10's, unless a key names another method. An atom's number is its place in the cell, and a bonded neighbour is any atom within about 1.3 times the sum of the covalent radii, which at a saddle can be a mere contact. Energies count from the surface before the step, with any arriving gas far away. An imaginary wavenumber is from DFT's curvature along a direction that the optimiser's model gave, so its size is a lower limit. Where a molecule has no bound empty level, its LUMO is a state of its box. The dipole is the whole cell's, and is positive where its positive end is on top. Lists of vibrations hold the other atoms still, and so can give a smaller imaginary one. Positions are those of the molecule and the atoms that hold it, with the vacuum along +z."}, "known_errors": ["This method's transition states missed our check against measurements: r²SCAN+rVV10 put 18 of 19, mostly of small molecules on silicon and metals, lower against the gas than experiments do, and was off by 0.38 eV on average (76% of their mean size, or 3.7 decades in a rate at 250 °C), and rev-vdW-DF2 by 0.30 eV (59%). A second check judged r²SCAN+rVV10's mean errors by pass marks that we fixed beforehand. Its measurements are mostly of small molecules, and its desorptions mostly of weakly bound ones, near 200 K. The 55 free-energy barriers to desorption from metals were 22% off, mostly too high, which passes, but is no better than guessing one value for all (rev-vdW-DF2 was 30% off, mostly too low, and misses). Without Au and Ag r²SCAN+rVV10's error is 32%, which would miss. The 31 on bare oxides and graphite were 18% off, which passes (rev-vdW-DF2 was 29% off, and misses). The 20 prefactors of desorption were 1.5 decades off, mostly too high, which only just passes, but is no better than guessing one value for all. The 16 free-energy barriers to a first reaction on metals were 26% off, mostly too low, which misses (rev-vdW-DF2 was 26% off, mostly too low, and misses). The 14 free-energy barriers to a layer's decomposition on metals were 51% off, mostly too high, which misses, and is no better than guessing one value for all (rev-vdW-DF2 was 50% off, and misses). The worst was four times too high, in a perfect layer that left its fragments no free site, and 3 more layers gave no value. The 10 chances that a precursor reacts at a collision were 4.2 decades off, too high in 8, which misses, and is no better than guessing one value for all (rev-vdW-DF2 was 4.0 decades off, too high in 8, and misses). About half of those references are our estimates from the dose that saturates a face, whereas the calculation is for its best site. The 12 chances that H₂ or CH₄ reacts at a collision with a metal were 1.6 decades off, too high in 12, which passes (rev-vdW-DF2 was 1.0 decades off, too high in 10, and passes). The 43 full layers' densities were 27% off, which misses. On metals the outcome was right for 42 of 43 molecules that react on heating, and 18 of 27 that leave whole, which misses. Another 5 of its slowest cases hadn't ended. No rate was checked for a precursor of Mo, Ru or Hf, on a native oxide, or for any precursor on a layer.", "Outside the rates, energies are electronic ones, extrapolated to no smearing, with no zero-point, thermal or entropy terms and no spin–orbit coupling. They hold for this slab and coverage, and the slab's size wasn't varied for this case.", "The layer is one small, perfect patch, and its neighbours' rearranging adds noise to every energy. A molecule beside a gap, a step or an earlier loss may go much sooner. One that has made further bonds to the face or to its neighbours, which this layer leaves out, may go much later.", "These are calculated steps on ideal slabs, and no forecast of whether or where a film grows, even where the methods agree. A rule that we built on such steps called 22 of 50 published cases of selective deposition rightly (44%), where always saying “no selectivity” gets 25."], "doubts": ["Some of these results are doubtful; see the notes after them."], "reactions": [{"sort": "the group's replacement by the co-reactant", "equation": "C₄H₁₀N* + H₂ → BuNH₂ + H*", "reacting_bonds": {"where_the_path's_search_began": "at a Mo atom bonded to ten Mo, for the third molecule that was tried", "bonds_to_form": ["H225–N153"], "bonds_to_break": ["H224–H225"], "pairs_that_the_search_drew_together": ["H224–Mo72"], "bonds_free_to_break_or_stay": ["N153–Mo71", "N153–Mo76"]}, "outcome": "One saddle was found on the path.", "doubts": ["Some of these results are doubtful; see the notes after them."], "values": [{"quantity": "energy of the highest saddle, from the reactants apart", "eV": {"optB88-vdW": 0.44, "rev-vdW-DF2": 0.32, "RPBE": 0.51}}, {"quantity": "largest rise to a saddle on the path itself", "definition": "The energy of the saddle less that of the path's start.", "eV": {"r²SCAN+rVV10": 1.63, "optB88-vdW": 1.58, "rev-vdW-DF2": 1.54, "RPBE": 1.43}, "agreement": "The slab's 3 methods with dispersion span 0.09 eV, or 6% of r²SCAN+rVV10's value."}, {"quantity": "reaction energy with all the products on the surface, from the reactants apart", "eV": {"r²SCAN+rVV10": -0.33, "optB88-vdW": -0.18, "RPBE": -0.13}}, {"quantity": "reaction energy with the by-product in the gas, from the reactants apart", "eV": {"optB88-vdW": 1.13, "rev-vdW-DF2": 0.84, "RPBE": -1.03}}, {"quantity": "desorption energy of the by-product, which includes the surface's relaxation afterwards, with no barrier searched for"}], "states": [{"state": "the path's start", "is": "a minimum", "energy_eV": -1.42, "lengths_Å": {"H225–N153": 2.46, "H224–H225": 3.62, "H224–Mo72": 1.98, "N153–Mo71": 2.24, "N153–Mo76": 2.16}, "bonded_neighbours_Å": {"Mo71": "H224 1.98, H225 2.08, N153 2.24, 10 Mo at 2.65 to 3.24", "Mo72": "H224 1.98, 10 Mo at 2.57 to 3.11", "Mo76": "N153 2.16, 10 Mo at 2.65 to 3.18", "N153": "H163 1.02, C152 1.47, Mo76 2.16, Mo71 2.24", "H224": "Mo68 1.93, Mo71 1.98, Mo72 1.98", "H225": "Mo84 1.85, Mo75 1.97, Mo71 2.08"}, "bader_charges_e": {"Mo71": 0.48, "Mo72": 0.13, "Mo76": 0.27, "N153": -1.2, "H224": -0.49, "H225": -0.48, "sum over the atoms from the gas": -0.97}, "work_function_eV": 2.72, "dipole_e_Å": 1.81, "other_bonds_since_the_reactants": "Mo68–H224, Mo71–H224, Mo71–H225, Mo75–H225 and Mo84–H225 formed"}, {"state": "the saddle", "is": "a saddle", "lengths_Å": {"H225–N153": 1.3, "H224–H225": 2.94, "H224–Mo72": 1.95, "N153–Mo71": 2.5, "N153–Mo76": 2.24}, "angles_deg": {"H224–H225–N153": 73, "Mo71–N153–H225": 50, "Mo76–N153–H225": 99}, "imaginary_wavenumber_per_cm": 1224, "bonded_neighbours_Å": {"Mo71": "H225 1.94, H224 2.02, N153 2.50, 10 Mo at 2.64 to 3.19", "Mo72": "H224 1.95, 10 Mo at 2.59 to 3.12", "Mo76": "N153 2.24, 10 Mo at 2.64 to 3.18", "N153": "H163 1.02, H225 1.30, C152 1.48, Mo76 2.24, Mo71 2.50", "H224": "Mo72 1.95, Mo68 1.98, Mo71 2.02", "H225": "N153 1.30, Mo71 1.94"}, "bader_charges_e": {"Mo71": 0.19, "Mo72": 0.1, "Mo76": 0.2, "N153": -1.16, "H224": -0.5, "H225": 0.04}, "work_function_eV": 2.65, "dipole_e_Å": 1.87, "other_bonds_since_the_reactants": "Mo68–H224 formed"}, {"state": "the path's end", "is": "a minimum", "energy_eV": -0.33, "lengths_Å": {"H225–N153": 1.02, "H224–H225": 2.47, "H224–Mo72": 1.94, "N153–Mo71": 3.38, "N153–Mo76": 2.32}, "bonded_neighbours_Å": {"Mo71": "H224 2.00, 10 Mo at 2.59 to 3.15", "Mo72": "H224 1.94, 10 Mo at 2.60 to 3.11", "Mo76": "N153 2.32, 10 Mo at 2.70 to 3.16", "N153": "H163 1.02, H225 1.02, C152 1.48, Mo76 2.32", "H224": "Mo72 1.94, Mo71 2.00, Mo68 2.06", "H225": "N153 1.02"}, "bader_charges_e": {"Mo71": 0.09, "Mo72": 0.1, "Mo76": 0.18, "N153": -1.12, "H224": -0.52, "H225": 0.37}, "work_function_eV": 2.56, "dipole_e_Å": 1.94, "other_bonds_since_the_reactants": "Mo68–H224 and Mo71–H224 formed"}, {"state": "the surface after the step", "is": "a minimum", "lengths_Å": {"H224–Mo72": 1.94}, "bonded_neighbours_Å": {"Mo71": "H224 1.99, 10 Mo at 2.65 to 3.15", "Mo72": "H224 1.94, 10 Mo at 2.60 to 3.11", "Mo76": "10 Mo at 2.63 to 3.14", "H224": "Mo72 1.94, Mo71 1.99, Mo68 2.03"}, "bader_charges_e": {"Mo71": 0.07, "Mo72": 0.12, "Mo76": -0.08, "H224": -0.51}, "work_function_eV": 2.82, "dipole_e_Å": 1.72, "other_bonds_since_the_reactants": "Mo68–H224 and Mo71–H224 formed"}, {"state": "the leaving gas", "is": "a molecule of C₄H₁₁N", "lengths_Å": {"H225–N153": 1.01}, "bonded_neighbours_Å": {"N153": "H163 1.01, H225 1.01, C152 1.46", "H225": "N153 1.01"}, "bader_charges_e": {"N153": -1.04, "H225": 0.34}, "homo_lumo_gap_eV": {"r²SCAN+rVV10": 5.53}}], "vibrations_at_its_top": {"method": "r²SCAN+rVV10, harmonic, with imaginary wavenumbers written as negative", "moving_atoms": "C4H12MoN", "zero_point_energy_less_the_reactants_eV": 0.05, "wavenumbers_per_cm": [3333, 3093, 3086, 3060, 3044, 3015, 3008, 3004, 2992, 2973, 1566, 1496, 1488, 1485, 1474, 1464, 1395, 1379, 1367, 1328, 1320, 1302, 1257, 1229, 1140, 1131, 1118, 1071, 1042, 1007, 995, 944, 912, 869, 833, 800, 738, 563, 532, 413, 297, 255, 246, 209, 172, 169, 155, 148, 139, 135, 124, 83, 72, -1231]}, "positions_Å": {"the saddle": "Mo68 10.34 -0.56 12.66; Mo71 8.01 1.63 12.56; Mo72 7.60 -1.08 12.52; Mo76 5.33 1.05 12.67; C149 8.04 1.86 19.26; C150 7.00 2.31 18.25; C151 7.21 1.70 16.87; C152 6.16 2.11 15.85; N153 6.48 1.54 14.53; H154 8.00 0.78 19.40; H155 9.04 2.11 18.91; H156 7.89 2.34 20.23; H157 5.99 2.06 18.61; H158 7.02 3.40 18.15; H159 7.21 0.60 16.95; H160 8.20 1.98 16.49; H161 5.17 1.77 16.15; H162 6.12 3.20 15.76; H163 6.95 0.66 14.70; H224 8.73 0.07 13.62; H225 7.19 2.53 14.07", "the surface after the step": "Mo68 10.33 -0.55 12.67; Mo71 8.02 1.59 12.58; Mo72 7.59 -1.04 12.58; Mo76 5.33 1.08 12.56; H224 8.70 0.09 13.69"}, "notes_on_the_results": {"doubts": ["At the path's start H224–H225 parted already. No saddle was located for that, and one may lie higher.", "One of the potential's lowest adsorbed complexes reacted as DFT relaxed it, by this step or another, so there may be a way with no barrier."]}}], "notes_on_the_results": {"doubts": ["The layer is crowded, in that its weakest molecule gains 0.5 eV less than a lone one in r²SCAN+rVV10. Any one molecule's loss can relieve that, so a fast loss may only thin the layer.", "No bound state of the whole molecule was found."]}, "run_times": ["r²SCAN+rVV10 relaxation, with the learned potential PET-MAD choosing the steps, 7 runs (209 to 225 atoms): 293 to 922 s each on 16 vCPUs (AMD EPYC, Intel Xeon).", "r²SCAN+rVV10 single point, with a search for lower electronic states, 13 runs (209 to 225 atoms): 1,271 to 4,588 s each on 16 vCPUs (AMD EPYC, Intel Xeon).", "r²SCAN+rVV10 relaxation of a molecule in the DFT code, with the learned potential PET-MAD choosing the steps, 3 runs (2 to 16 atoms): 15 to 149 s each on 8 vCPUs (AMD EPYC, Intel Xeon).", "r²SCAN+rVV10 single point of a molecule in the DFT code, with a search for lower electronic states, 3 runs (2 to 16 atoms): 15 to 74 s each on 8 vCPUs (AMD EPYC, Intel Xeon).", "search for the step's paths with the learned potential PET-MAD and D3(BJ) (225 atoms): 12,522 s on 32 vCPUs (AMD EPYC).", "r²SCAN+rVV10 search for saddles and their ends in the DFT code, with the learned potential PET-MAD choosing the steps, 7 runs (225 atoms): 4,656 to 24,248 s each on 16 vCPUs (AMD EPYC, Intel Xeon).", "anneals by molecular dynamics, and relaxations with a learned potential, and not DFT, 2 runs (209 atoms): 41 to 47 s each on one shared H100.", "rev-vdW-DF2 single point of a molecule in the DFT code, with a search for lower electronic states, 3 runs (2 to 16 atoms): 9 to 47 s each on 8 vCPUs (AMD EPYC, Intel Xeon).", "optB88-vdW single point of a molecule in the DFT code, with a search for lower electronic states, 3 runs (2 to 16 atoms): 10 to 47 s each on 8 vCPUs (AMD EPYC, Intel Xeon).", "RPBE single point of a molecule in the DFT code, with a search for lower electronic states, 3 runs (2 to 16 atoms): 5 to 27 s each on 8 vCPUs (AMD EPYC, Intel Xeon).", "rev-vdW-DF2 single point, with a search for lower electronic states, 2 runs (223 atoms): 705 to 831 s each on 16 vCPUs (AMD EPYC).", "optB88-vdW single point, with a search for lower electronic states, 2 runs (223 atoms): 657 to 702 s each on 16 vCPUs (AMD EPYC).", "RPBE single point, with a search for lower electronic states, 2 runs (223 atoms): 673 to 718 s each on 16 vCPUs (AMD EPYC).", "rev-vdW-DF2 single points on 4 structures in the DFT code, with a search for lower electronic states, 2 runs (225 atoms): 2,837 to 9,089 s each on 16 vCPUs (AMD EPYC, Intel Xeon).", "optB88-vdW single points on 4 structures in the DFT code, with a search for lower electronic states, 2 runs (225 atoms): 3,098 to 3,283 s each on 16 vCPUs (AMD EPYC).", "RPBE single points on 4 structures in the DFT code, with a search for lower electronic states, 2 runs (225 atoms): 3,367 to 9,037 s each on 16 vCPUs (AMD EPYC, Intel Xeon).", "r²SCAN+rVV10 force constants by finite differences in the DFT code, 9 runs (209 to 225 atoms): 1,216 to 10,282 s each on 16 vCPUs (AMD EPYC, Intel Xeon).", "r²SCAN+rVV10 force constants by finite differences in the DFT code, 2 runs (2 to 16 atoms): 29 to 657 s each on 8 vCPUs (AMD EPYC, Intel Xeon)."]}